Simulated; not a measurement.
{"formula": "Y2Si2O7", "space_group": "P2_1/c", "property": "core-level binding energy in X-ray photoemission", "of": {"line": "Si 2p3/2"}, "method": {"name": "HSE06 without the valence electrons' spin–orbit coupling, with a core electron taken out of one atom in a supercell of 88 atoms, and the valence electrons relaxed (ΔSCF)", "program": "dft", "known_error": "In our tests without moments, this calculation in HSE06 missed 25 measured lines of B to Ti by 0.45 eV on average, mostly on the low side."}, "notes": ["The hole leaves the supercell charged. The DFT code adds 0.64 eV for its periodic images, with the electrons' permittivity of 3.0 to 3.2 that it gives in r²SCAN.", "Counted from the valence band's top, an energy tells as much of that top as of the atom's charge, and a spectrum that is counted from the Fermi level would lie higher.", "The energies are the calculation's own, with no measured line to set their scale. In the supercell, the DFT code's search for a lower state of the electrons was off. Satellites, vibrations and surfaces are left out.", "The remaining notes are on the crystal's structure and ground state.", "The gap in r²SCAN is typically 20 to 30% too narrow, by our tests."], "structure": {"cell": {"a": 4.701, "b": 10.852, "c": 5.594, "beta": 96.08}, "sites": [["Y", "4e", 0.388, 0.1507, 0.5927], ["Si", "4e", 0.1404, 0.6118, 0.3566], ["O", "2a", 0, 0, 0], ["O", "4e", 0.1179, 0.2018, 0.2512], ["O", "4e", 0.2944, 0.5514, 0.1348], ["O", "4e", 0.3772, 0.6823, 0.5399]], "relaxed_in": "r²SCAN", "starting_structure": "a calculated one from the Materials Project"}, "values": {"binding_energy_from_the_valence_band_top_eV": 98.33, "counted_from": "the valence band's top"}, "ground_state": {"method": "r²SCAN", "program": "dft", "energy_above_hull_meV_per_atom": 0, "magnetic_order": "none"}, "notes_on_the_results": {"notes": ["The same calculation in plain r²SCAN gives 100.87 eV. Part of that difference is the core's own, and alike in all of the element's crystals."]}, "run_times": {"this_property": ["HSE06 single point (22 atoms, 24 k-points): 46 s on 16 vCPUs (AMD EPYC).", "r²SCAN DFPT permittivity and Born charges with their ground state (22 atoms, 40 k-points): 45 s on 16 vCPUs (AMD EPYC).", "pydefect, image-charge correction: 2 s on 4 vCPUs (AMD EPYC).", "HSE06 ΔSCF core-level binding energy from a ground state and a spin-polarised core-hole run (88 atoms, 6 k-points): 30 min on 32 vCPUs (AMD EPYC).", "r²SCAN single point (22 atoms, 24 k-points): 5 s on 4 vCPUs (AMD EPYC).", "r²SCAN ΔSCF core-level binding energy from a ground state and a spin-polarised core-hole run (88 atoms, 6 k-points): 66 s on 16 vCPUs (AMD EPYC).", "Together these used 17 vCPU-hours."]}}